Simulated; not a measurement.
{"formula": "Fr5IrO6", "space_group": "C2/m", "property": "electric field gradients and quadrupole couplings", "method": {"name": "r²SCAN", "program": "dft", "known_error": "These runs use the DFT code's usual PAW data, as the ground state did."}, "notes": ["The gradients are for atoms at rest. Vzz is the tensor's principal value of largest size. A coupling is the size of eQVzz/h, for the isotope's tabulated quadrupole moment Q (Stone, IAEA, INDC(NDS)-0833, 2021). A site's number counts its element's sites in the structure's order.", "Spin–orbit coupling is left out, which can move the gradients at and beside Ir. In our tests it moved some heavy elements' by next to nothing, and Bi's in Bi₂Se₃ by over half.", "We haven't compared a gradient at Fr1, Fr2 and Fr3 with measurement, so the known error doesn't cover it.", "The gradients are those of the magnetic state, whose order, uneven filling of the orbitals or slight distortion can give a site a gradient or an asymmetry that the structure's symmetry forbids. Where it makes a site's atoms differ, the largest is given. An NQR line leaves out the hyperfine field of that order, which would split it.", "The gradient at Ir depends on how its open d shell is filled, which spin–orbit coupling, left out here, can change. In our tests on four salts of Fe with nearly degenerate d orbitals, the splittings were mostly 1.6 to 3 times too large.", "The remaining notes are on the crystal's structure and ground state.", "Nearly all the compounds of Fr from which the hull is built are copies of like elements' compounds, so a missing competing phase is likelier than usual.", "Without a U, r²SCAN can turn an insulating oxide or halide with moments into a metal.", "The magnetic orders were compared without spin–orbit coupling, which is strong on Ir, and can change which is lowest.", "r²SCAN can give a metal moments that are too large, or that the real one lacks, and can choose the wrong order."], "caution": "The crystal's structure or ground state is in some doubt; see the notes after the results.", "values": {"sites": {"Fr1": {"Vzz_1e21_V_per_m2": -58.0, "asymmetry": 0.28}, "Fr2": {"Vzz_1e21_V_per_m2": -40.1, "asymmetry": 0.38}, "Fr3": {"Vzz_1e21_V_per_m2": 43.8, "asymmetry": 0.07}, "Ir": {"Vzz_1e21_V_per_m2": -9.09, "asymmetry": 0.67, "Vzz_axis": "at 77° to its shortest bond (to O)", "isotope": "191Ir", "quadrupole_coupling_size_MHz": 179, "highest_NQR_line_MHz": 96.2}, "O1": {"Vzz_1e21_V_per_m2": 8.55, "asymmetry": 0.1, "isotope": "17O", "quadrupole_coupling_size_MHz": 5.3, "highest_NQR_line_MHz": 1.59}, "O2": {"Vzz_1e21_V_per_m2": 6.28, "asymmetry": 0.62, "isotope": "17O", "quadrupole_coupling_size_MHz": 3.89, "highest_NQR_line_MHz": 1.09}}}, "structure": {"cell": {"a": 7.112, "b": 12.357, "c": 6.851, "beta": 110.61}, "sites": [["Fr", "2a", 0, 0, 0], ["Fr", "4g", 0, 0.3394, 0], ["Fr", "4h", 0, 0.1686, 0.5], ["Ir", "2d", 0, 0.5, 0.5], ["O", "4i", 0.3371, 0, 0.6789], ["O", "8j", 0.1693, 0.3909, 0.6725]], "relaxed_in": "r²SCAN", "starting_structure": "a guess, made by putting other elements into another crystal's structure, with its cell estimated from like compounds, by learned potentials and a fit to DFT's volumes"}, "ground_state": {"method": "r²SCAN", "program": "dft", "energy_above_hull_meV_per_atom": 14, "magnetic_order": "ferromagnetic", "kind_of_order_is_decided_in_this_method": false}, "notes_on_the_results": {"notes": ["By Löwdin's projections in the DFT code, Ir's d orbitals hold 6.48 electrons, and dxy + dx²−y² − (dxz + dyz)/2 − dz² is −0.17, with z along the axis of Vzz. These counts move charge from anions to cations, so they compare only between sites with like neighbours, and to about 0.03 electron. A positive imbalance makes Vzz more positive, but uneven p orbitals, which aren't counted, often outweigh it.", "The gradient at Ir is less sure than the known error says.", "At Fr1, Fr2, Fr3, O1 and O2, a coarser mesh of k-points may change the gradient by up to a quarter, or by 0.04 × 10²¹ V/m² where it is small.", "The remaining notes are on the crystal's structure and ground state.", "The magnetic order is undecided, since the lowest states are too close to rank with confidence."]}, "run_times": {"this_property": ["r²SCAN single point with electric field gradients (12 atoms, 810 k-points, spin-polarised): 5.0 min on 16 vCPUs (Intel Xeon).", "r²SCAN single point with electric field gradients on a coarser k-mesh as a check (12 atoms, 320 k-points, spin-polarised): 92 s on 16 vCPUs (Intel Xeon).", "r²SCAN single point (12 atoms, 320 k-points, spin-polarised): 82 s on 16 vCPUs (Intel Xeon).", "Together these used 2.1 vCPU-hours."]}}